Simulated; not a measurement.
{"material": "amorphous SiO₂/largely crystalline HfO₂ with an oxide layer of Tm, at 3.6×10¹⁴ cations/cm²", "family": "thinner and thicker dipole layers between amorphous silica and largely crystalline hafnia", "design": {"dopant": "Tm", "codopant": null, "share": 50, "cations": 4}, "added_cations_1e14_per_cm2": {"Tm": 3.63}, "method": "Learned potentials made this structure. NEP89 quenched the two films, and PET-MAD relaxed them, and then, with every mass set to 25 u, melted the middle of the stack at 5000 K, held it at 3200 K for 4.5 ps, cooled it to 1400 K in 9 ps and then to 100 K, and relaxed it. r²SCAN in our DFT code at 500 eV (PAW, Γ point, dipole correction) then relaxed it for up to 12 steps, towards 0.12 eV/Å. Atoms tagged 0 stayed where the potentials put them, and those tagged 2 moved as one body. The undoped stacks' and crystalline oxides' values were calculated beforehand in our DFT code, with the same PAW files. A threshold shift is the vacuum step of a blank, which is the same stack with a layer of HfO₂, less this stack's. The learned potential is poor for open 4f shells, so it melted Lu in place of Tm, and only the DFT relaxation tells the two apart. There Tm is trivalent, with its 4f electrons held in the core, so their levels are left out of the gap. The blank's layer has as many cations as this one. What HSE06 adds to the blank is taken from a blank with eight. No cell was tested for whether bonds still join the silica to the hafnia.", "check_against_measurements": "At this dose the method failed its check. With La, Al and Y, mean shifts from the blank were 0.165 V off, where predicting no shift gives 0.166, though the three came out in the measured order. From the stack with no layer, which wasn't the check's zero, they were 0.05 V off. The measured values were interpolated or scaled from other doses, and the other elements and quantities are unchecked at this one. No measured shift was compared for Tm.", "limits": "There is no silicon channel, gate metal or fixed charge, and the layer was put at the interface by hand. The potentials have no explicit long-range electrostatics. PET-MAD's energies favour large dipoles more than r²SCAN's do, so it probably exaggerates differences between layers. The slab's free faces can set its gap. The melt's height is fixed by an assumed volume for each oxide, which the added thickness mostly repeats.", "note": "This is one small glass. Its step scatters from glass to glass by 0.6 to 1.2 V, depending on the layer, so only the mean of many is a prediction. A state's shares are as our DFT code divides it among the atoms, and another division would give other shares.", "caution": "Some of these results are doubtful; see the notes after them.", "zero_of_the_shifts": "The blank only adds HfO₂ to HfO₂, which should shift nothing, yet its vacuum step lies 0.21 ± 0.05 V from that of the stack with no layer, for an unknown cause. So the zero of these shifts is unsure by about that much, and those from the blank were mostly more negative than the measured ones. This layer's mean shift is negative from the blank and positive from the stack with no layer, so the calculation doesn't show which way it moves a threshold.", "threshold_shift_of_all_cells_V": {"mean": -0.012, "standard_error": 0.068, "cells": 128, "mean_from_the_stack_with_no_layer": 0.201}, "r2SCAN": {"vacuum_step_hafnia_less_silica_eV": -1.749, "slab_gap_eV": 4.159, "highest_filled_state_shares": {"O": 0.95, "Si": 0.04, "Hf": 0.0, "Tm": 0.01}, "lowest_empty_state_shares": {"O": 0.39, "Si": 0.0, "Hf": 0.6, "Tm": 0.0}, "threshold_shift_V": 0.206, "largest_force_left_eV_per_angstrom": 0.07, "dopants": {"Tm": {"effective_coordination_number": 4.73, "oxygen_bond_angstrom": 2.19, "share_of_its_oxygens_on_Si": 0.5, "share_of_its_oxygens_on_Hf": 0.69}}, "Si_O_Si_bridges": 42, "oxygens_on_one_Si": 12, "O_O_bonds": 0}, "structure_from_the_learned_potentials": {"cell_angstrom": [10.5, 10.5, 28.0], "elements": "O Si Si Si O O O Si O O O O O O O Si O O Si Si O O Si O O Si O O Si O Si O Si O Si O O O Si O O O O O Si Si O O O Si O O O O Si O O Si O O O O O Si O Si O Si Si Si O O O O O Hf O Hf O O Hf Hf Hf Hf Hf O O O Hf O O O O Hf O Hf O O O O O O O O O O O O O Hf O Hf Hf O Hf Hf O O O O Hf Hf O O O Hf O O Hf O Hf Hf Hf O O O Hf O O O O Hf O O O O Tm Tm O O O Tm O Tm", "tags": "1110101001101010110001001000111010000111111011110110101010000101001110101111211111112121212222212212122212221221222111112111222111222211221221211111111111", "positions_angstrom": [[4.949, 8.048, 13.669], [6.41, 8.572, 10.493], [9.22, 9.31, 11.646], [6.634, 8.382, 7.535], [7.626, 9.03, 11.441], [3.826, 2.789, 8.85], [5.01, 9.096, 11.19], [9.465, 2.589, 8.302], [0.504, 2.255, 7.839], [6.49, 6.766, 15.421], [7.177, 6.816, 12.827], [0.215, 10.23, 7.796], [2.674, 9.028, 12.755], [9.564, 5.928, 6.115], [4.575, 0.182, 13.175], [0.152, 10.073, 6.161], [1.818, 4.11, 10.409], [5.839, 4.079, 16.168], [8.408, 1.641, 5.866], [4.251, 2.934, 7.31], [5.741, 6.997, 7.536], [3.838, 1.51, 15.26], [5.97, 5.375, 7.457], [7.142, 5.053, 6.394], [6.115, 7.005, 10.274], [5.689, 0.572, 6.128], [8.088, 7.968, 6.991], [10.138, 7.206, 8.426], [10.426, 1.504, 10.941], [0.536, 5.085, 12.726], [5.678, 5.492, 10.15], [8.391, 1.663, 7.5], [3.355, 3.731, 10.078], [6.766, 9.087, 8.977], [2.854, 0.858, 6.173], [1.548, 0.157, 5.501], [4.211, 0.313, 5.458], [1.151, 0.874, 10.018], [10.197, 7.042, 10.039], [6.681, 2.072, 17.387], [4.096, 5.178, 9.833], [7.343, 8.996, 14.234], [3.076, 5.499, 12.33], [4.683, 4.481, 7.011], [6.513, 7.59, 14.0], [4.29, 9.136, 12.642], [5.8, 4.833, 11.629], [9.494, 2.409, 9.926], [3.076, 2.492, 6.248], [6.218, 3.688, 14.612], [10.031, 8.603, 10.465], [6.43, 4.784, 8.893], [1.201, 6.617, 10.616], [9.149, 4.119, 7.906], [4.39, 4.514, 12.402], [2.651, 0.53, 7.784], [9.955, 8.822, 13.036], [9.586, 7.378, 6.892], [9.504, 0.503, 5.467], [8.792, 3.213, 5.467], [6.974, 1.133, 5.277], [3.851, 3.148, 11.599], [6.045, 9.573, 6.622], [5.116, 0.913, 14.506], [5.433, 1.809, 7.164], [8.686, 4.574, 6.412], [0.678, 2.119, 12.2], [7.308, 9.816, 15.603], [1.591, 5.339, 11.522], [1.196, 0.878, 8.417], [7.567, 4.143, 13.965], [10.424, 8.464, 5.995], [10.365, 5.46, 16.923], [10.191, 2.785, 16.99], [1.31, 2.902, 19.068], [8.589, 6.634, 16.419], [10.155, 1.426, 20.908], [3.033, 4.198, 18.578], [5.045, 7.962, 19.1], [10.103, 7.985, 17.006], [4.609, 1.492, 17.348], [10.282, 4.134, 18.553], [9.979, 9.223, 18.594], [6.712, 9.079, 18.685], [6.655, 5.205, 22.296], [1.421, 8.33, 18.923], [4.906, 9.157, 22.661], [2.584, 5.279, 16.522], [4.907, 7.789, 21.19], [4.789, 4.347, 13.952], [3.151, 3.954, 20.71], [6.655, 6.673, 20.902], [10.158, 3.954, 20.714], [10.155, 5.203, 22.299], [3.153, 1.425, 20.905], [8.674, 1.484, 17.483], [4.902, 3.908, 22.661], [1.408, 9.154, 22.662], [4.784, 2.733, 19.021], [10.154, 6.673, 20.906], [2.999, 2.764, 17.206], [1.407, 3.907, 22.673], [1.404, 1.096, 22.723], [8.405, 1.1, 22.722], [6.141, 2.094, 14.206], [8.401, 6.352, 22.72], [6.662, 3.952, 20.713], [4.906, 1.098, 22.715], [1.451, 5.502, 18.864], [4.906, 2.539, 21.19], [6.662, 9.202, 20.707], [3.41, 9.136, 18.543], [1.404, 7.788, 21.188], [1.404, 6.35, 22.72], [8.406, 7.79, 21.188], [1.422, 1.571, 16.572], [7.872, 5.297, 17.728], [4.833, 5.195, 18.274], [1.393, 7.228, 15.102], [2.837, 0.261, 17.507], [10.155, 10.45, 22.294], [1.442, 6.884, 17.269], [5.765, 10.455, 15.674], [7.42, 8.697, 16.79], [3.157, 6.674, 20.906], [6.657, 10.454, 22.292], [10.157, 9.203, 20.706], [0.051, 0.368, 17.614], [6.534, 3.926, 18.321], [8.399, 7.923, 19.108], [1.404, 2.541, 21.197], [8.407, 2.543, 21.195], [3.154, 10.45, 22.292], [8.41, 3.908, 22.672], [8.488, 2.987, 19.013], [9.324, 6.078, 14.705], [3.154, 5.203, 22.297], [6.659, 1.425, 20.903], [8.271, 10.491, 18.762], [4.907, 6.35, 22.723], [8.408, 9.157, 22.664], [1.141, 8.855, 14.028], [3.154, 9.202, 20.705], [8.374, 0.475, 15.766], [5.149, 10.385, 18.441], [9.397, 0.395, 11.5], [4.606, 5.998, 16.333], [0.798, 5.011, 14.902], [1.36, 0.18, 14.87], [1.408, 2.908, 14.946], [9.139, 6.071, 10.724], [2.187, 1.698, 13.502], [3.324, 7.77, 17.097], [8.68, 5.436, 12.716]]}, "structure_after_r2SCAN": {"cell_angstrom": [10.5, 10.5, 28.0], "elements": "O Si Si Si O O O Si O O O O O O O Si O O Si Si O O Si O O Si O O Si O Si O Si O Si O O O Si O O O O O Si Si O O O Si O O O O Si O O Si O O O O O Si O Si O Si Si Si O O O O O Hf O Hf O O Hf Hf Hf Hf Hf O O O Hf O O O O Hf O Hf O O O O O O O O O O O O O Hf O Hf Hf O Hf Hf O O O O Hf Hf O O O Hf O O Hf O Hf Hf Hf O O O Hf O O O O Hf O O O O Tm Tm O O O Tm O Tm", "tags": "1110101001101010110001001000111010000111111011110110101010000101001110101111211111112121212222212212122212221221222111112111222111222211221221211111111111", "positions_angstrom": [[5.034, 8.237, 13.713], [6.471, 8.58, 10.496], [9.293, 9.363, 11.624], [6.634, 8.382, 7.535], [7.713, 9.046, 11.4], [3.826, 2.789, 8.85], [5.093, 9.151, 11.186], [9.465, 2.589, 8.302], [0.504, 2.255, 7.839], [6.651, 7.014, 15.417], [7.179, 6.912, 12.822], [0.215, 10.23, 7.796], [2.747, 9.093, 12.68], [9.564, 5.928, 6.115], [4.593, 0.32, 13.096], [0.152, 10.073, 6.161], [1.844, 4.171, 10.407], [5.866, 4.179, 16.126], [8.408, 1.641, 5.866], [4.251, 2.934, 7.31], [5.741, 6.997, 7.536], [3.936, 1.701, 15.169], [5.97, 5.375, 7.457], [7.142, 5.053, 6.394], [6.136, 7.017, 10.294], [5.689, 0.572, 6.128], [8.088, 7.968, 6.991], [10.138, 7.206, 8.426], [10.423, 1.56, 10.934], [0.612, 5.206, 12.736], [5.713, 5.507, 10.149], [8.391, 1.663, 7.5], [3.372, 3.766, 10.068], [6.766, 9.087, 8.977], [2.854, 0.858, 6.173], [1.548, 0.157, 5.501], [4.211, 0.313, 5.458], [1.147, 0.902, 10.022], [10.258, 7.132, 10.032], [6.934, 2.322, 17.305], [4.127, 5.2, 9.836], [7.468, 9.199, 14.125], [3.131, 5.59, 12.291], [4.683, 4.481, 7.011], [6.616, 7.789, 13.975], [4.356, 9.244, 12.618], [5.853, 4.815, 11.606], [9.474, 2.429, 9.918], [3.076, 2.492, 6.248], [6.279, 3.845, 14.567], [10.132, 8.704, 10.431], [6.43, 4.784, 8.893], [1.263, 6.686, 10.577], [9.149, 4.119, 7.906], [4.432, 4.602, 12.387], [2.651, 0.53, 7.784], [10.047, 8.875, 13.003], [9.586, 7.378, 6.892], [9.504, 0.503, 5.467], [8.792, 3.213, 5.467], [6.974, 1.133, 5.277], [3.846, 3.206, 11.632], [6.045, 9.573, 6.622], [5.185, 1.094, 14.382], [5.433, 1.809, 7.164], [8.686, 4.574, 6.412], [0.676, 2.245, 12.15], [7.48, 10.086, 15.46], [1.639, 5.423, 11.504], [1.196, 0.878, 8.417], [7.682, 4.299, 14.049], [10.424, 8.464, 5.995], [10.499, 5.781, 16.93], [10.485, 3.104, 16.833], [1.547, 3.184, 19.005], [8.75, 6.944, 16.384], [10.395, 1.75, 20.803], [3.244, 4.465, 18.468], [5.296, 8.271, 18.994], [10.329, 8.312, 16.889], [4.835, 1.786, 17.228], [10.53, 4.388, 18.471], [10.217, 9.544, 18.475], [6.945, 9.416, 18.578], [6.895, 5.529, 22.192], [1.647, 8.632, 18.829], [5.146, 9.481, 22.556], [2.718, 5.482, 16.481], [5.146, 8.113, 21.086], [4.871, 4.568, 13.936], [3.391, 4.279, 20.606], [6.895, 6.997, 20.797], [10.398, 4.278, 20.609], [10.394, 5.528, 22.194], [3.393, 1.75, 20.8], [8.929, 1.791, 17.307], [5.142, 4.232, 22.556], [1.648, 9.478, 22.558], [5.002, 3.015, 18.916], [10.394, 6.998, 20.801], [3.192, 2.999, 17.121], [1.647, 4.231, 22.568], [1.644, 1.42, 22.618], [8.645, 1.424, 22.617], [6.156, 2.299, 14.003], [8.641, 6.676, 22.615], [6.902, 4.276, 20.608], [5.146, 1.422, 22.61], [1.677, 5.79, 18.807], [5.145, 2.863, 21.085], [6.902, 9.526, 20.603], [3.648, 9.402, 18.43], [1.644, 8.113, 21.083], [1.644, 6.674, 22.616], [8.646, 8.115, 21.084], [1.7, 1.769, 16.378], [7.953, 5.603, 17.608], [5.022, 5.474, 18.168], [1.568, 7.38, 15.048], [3.084, 0.499, 17.381], [10.395, 10.775, 22.189], [1.624, 7.155, 17.215], [5.929, 10.708, 15.546], [7.626, 9.002, 16.678], [3.397, 6.998, 20.801], [6.897, 10.778, 22.188], [10.397, 9.527, 20.602], [0.282, 0.662, 17.448], [6.729, 4.187, 18.228], [8.638, 8.244, 18.991], [1.644, 2.865, 21.092], [8.647, 2.867, 21.09], [3.394, 10.774, 22.188], [8.65, 4.232, 22.567], [8.745, 3.282, 18.886], [9.454, 6.31, 14.69], [3.394, 5.527, 22.192], [6.898, 1.749, 20.798], [8.521, 10.813, 18.61], [5.147, 6.675, 22.618], [8.648, 9.481, 22.559], [1.243, 8.986, 13.98], [3.394, 9.526, 20.601], [8.544, 0.752, 15.613], [5.377, 10.684, 18.323], [9.421, 0.457, 11.538], [4.738, 6.225, 16.212], [0.926, 5.156, 14.94], [1.542, 0.324, 14.729], [1.642, 3.086, 14.765], [9.183, 6.211, 10.753], [2.318, 1.85, 13.286], [3.519, 8.0, 17.015], [8.77, 5.59, 12.758]]}, "notes_on_the_results": {"known_limit": "Where our DFT code holds a lanthanide's 4f shell in the core, it uses pslibrary's PAW files with an added f projector. That projector was set by agreement with VASP, so a repeat in VASP isn't wholly independent. "}, "run_times": ["melt and quench of 2 cells with the learned potential PET-MAD, 64 runs (154 atoms): 1,906 to 5,126 s each on 4 vCPUs (AMD EPYC, Intel Xeon).", "r²SCAN relaxation in our DFT code, 128 runs (154 atoms): 114 to 823 s each on 16 vCPUs (AMD EPYC, Intel Xeon).", "HSE06 single point in our DFT code, 4 runs (154 atoms): 477 to 564 s each on 16 vCPUs (AMD EPYC)."]}